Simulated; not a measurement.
{"title": "On ScF₃(100) at its fivefold site, one Sc atom takes 2 tfac in exchange for the surface's halide", "sort": "ligand exchange", "process": "A model of a step in thermal atomic layer etching. Materials and reagents are varied systematically, so this pair needn't be a known or workable etch.", "surface": "ScF₃(100) at its fivefold site. The reacting atom is one of the top Sc atoms, chosen for its low coordination. It starts with 5 F as neighbours, of which no F is terminal.", "notation": "Each energy is that of its equation's right side less the left, so it's negative where energy is released. What isn't in square brackets is a gas. tfac is trifluoroacetylacetonate.", "series": [{"series": "On fluorides and fluorinated surfaces, a metal atom takes 2 tfac in exchange for the surface's halide", "what_changes": "the surface", "here": "ScF₃(100) at its fivefold site"}, {"series": "On ScF₃(100) at its fivefold site, one Sc atom takes 2 of an anionic ligand in exchange for the surface's halide", "what_changes": "the ligand", "here": "tfac"}, {"series": "On ScF₃(100) at its fivefold site, one Sc atom takes one tfac after another", "what_changes": "their number", "here": 2}], "method": {"slab": "The slab was cut from the crystal, at r²SCAN+rVV10's lattice, as a stoichiometric and nonpolar one whose ending the learned potential PET-MAD chose. Both its sides were relaxed in r²SCAN+rVV10 before its lowest atoms were held. For this record DFT relaxed all but the 35 held atoms of the slab's 120 (Sc₃₀F₉₀), in a periodic cell of 12.72 by 12.72 Å at 90° (1.62 nm²) that is 32.5 Å high.", "dft": "Plane-wave PAW DFT in our DFT code, with a cutoff of 570 eV (around which the plane waves fade out), the Γ point alone, Gaussian smearing of 0.02 eV and a dipole correction. Each gas is one molecule in a box, at the same cutoff. Structures were converged on r²SCAN+rVV10's own forces, to 0.03 eV/Å unless a doubt says otherwise, by our optimiser, in which a learned potential only chooses the next point. Each energy is then a single point with a search for lower electronic states, magnetic ones included. The values in HSE06-D3(BJ), rev-vdW-DF2, RPBE and ωB97M-V are such single points on r²SCAN+rVV10's structures, and not those methods' own minima or saddles. RPBE has no dispersion term, so can put a state that dispersion binds, as it does a large adsorbed molecule, far too high.", "search": "Each changed surface was searched with the potential PET-MAD-S 1.6, learned from r²SCAN without spin, with D3(BJ) added, in 144 to 528 relaxations from random starts, short hot dynamics, ligands placed anew and hops of anions. Only forms in which every ligand is whole and bonded to the reacting atom, and no other metal atom has moved by over 1.6 Å, were counted. Those counts include a deeper search, from new starts and with more moves of anions, for the surface with 2 tfac on its Sc atom and 2 F fewer and the surface without its Sc atom and 3 F. The vacancy was also searched without the limit on moves. More starts were then made from these states' forms and their relatives' (with other ligands, or more or fewer, on this slab or a like one), and most were first relaxed and ranked with a second learned potential. Such a start led DFT to the given form of [the surface with 2 tfac on its Sc atom and 2 F fewer], [the surface without its Sc atom and 3 F] and [the surface without its Sc atom and 3 F, with its other metal atoms free to change sites]. This record's counts and times leave out that ranking, and the starts that weren't kept. Molecules' shapes and spins were searched with the learned potential OrbMol-v2. DFT relaxed the lowest one or few of each, and its own lowest is given. A lower form may exist.", "crystal": "The bulk crystal is ScF₃ in the space group Pm-3m, relaxed in r²SCAN+rVV10, with a 5×5×5 mesh of k-points."}, "known_errors": ["This sort missed our check against the temperatures at which chlorosilanes and TiCl₄ begin to etch fluoride powders, which tests only an order. Over 17 cases, the energy of an atom's whole removal from one flat face in r²SCAN+rVV10 put 28 of 38 like pairs (74%) in the measured order, where the mark was 75% and chance gives 50%. Those cases rest on seven slabs, and no other ligand or sort of surface was tested.", "A search with twice the effort and another seed led DFT to a form of one of the changed surfaces over 0.1 eV lower in 11 of 46 repeated cases (by up to 1.33 eV). Those repeats were made without any deeper search. On halides, slabs with 1.5 to 2.1 times the atoms changed 12 cases' energies by 0.076 eV on average (2.1% of their mean size), and by at most 0.22. VASP, on the same structures and where it found the same total moments, changed 26 cases' energies by 0.035 eV on average (1.3% of their mean size), and by at most 0.18. A finer k-mesh changed 24 cases' energies by 0.007 eV on average (0.2% of their mean size), and by at most 0.08.", "With two or more ligands on the atom, one search alone can miss a far lower form. ", "Molecules and crystals passed our check of the changes between like cases, against measured or tabulated enthalpies, which include the vibrations that these energies lack. r²SCAN+rVV10's mean errors, with their shares of the enthalpies' mean size, were 0.17 eV (5%) for 19 sublimations of halides, 0.10 eV (9%) for 13 gaseous dimers and adducts, 0.31 eV (33%) for 9 gas reactions that each exchange two to four F for Cl (half of it from InF₃ alone) and 0.33 eV (35%) for 4 reactions that form gaseous acetylacetonates. In the first two groups its values mostly lie above the enthalpies. On r²SCAN+rVV10's structures the four shares were 4, 8, 50 and 52% in HSE06-D3(BJ); 11, 10, 39 and 46% in rev-vdW-DF2; 43, 42, 41 and 53% in RPBE; 4, 5, 35 and 24% in ωB97M-V.", "Energies are electronic ones, extrapolated to no smearing, with no zero-point, thermal or entropy terms and no spin–orbit coupling. They hold for this slab and coverage, and the slab's size wasn't varied for this case.", "These are differences between minima. No barrier was calculated, nor any decomposition of the ligands, and each gas is the one written molecule, though some would condense or form larger ones."], "doubts": ["Some of these results are doubtful; see the notes after them."], "values": [{"quantity": "energy to take up the last ligand from its acid", "definition": "[the surface with 1 tfac on its Sc atom and 1 F fewer] + Htfac → [the surface with 2 tfac on its Sc atom and 2 F fewer] + HF", "eV": {"r²SCAN+rVV10": 0.42, "HSE06-D3(BJ)": 0.65, "rev-vdW-DF2": 0.65, "RPBE": 1.85, "ωB97M-V": 0.3}, "agreement": "The 4 methods with dispersion agree on the sign, and span 0.35 eV, or 83% of r²SCAN+rVV10's value. RPBE, without dispersion, has the same sign as r²SCAN+rVV10."}, {"quantity": "energy for the atom to leave with its ligands", "definition": "[the surface with 2 tfac on its Sc atom and 2 F fewer] → [the surface without its Sc atom and 3 F] + ScF(tfac)₂", "eV": {"r²SCAN+rVV10": 4.51, "HSE06-D3(BJ)": 4.63, "rev-vdW-DF2": 3.94, "RPBE": 1.91, "ωB97M-V": 4.65}, "agreement": "The 4 methods with dispersion agree on the sign, and span 0.71 eV, or 16% of r²SCAN+rVV10's value. RPBE, without dispersion, has the same sign as r²SCAN+rVV10."}, {"quantity": "energy for the atom to leave as its plain halide", "definition": "[the starting surface] → [the surface without its Sc atom and 3 F] + ScF₃", "eV": {"r²SCAN+rVV10": 5.04, "HSE06-D3(BJ)": 5.53, "rev-vdW-DF2": 4.78, "RPBE": 4.57, "ωB97M-V": 5.09}, "agreement": "The 4 methods with dispersion agree on the sign, and span 0.75 eV, or 15% of r²SCAN+rVV10's value. RPBE, without dispersion, has the same sign as r²SCAN+rVV10."}, {"quantity": "energy of the whole removal from this site", "definition": "[the starting surface] + 2 Htfac → [the surface without its Sc atom and 3 F] + ScF(tfac)₂ + 2 HF", "eV": {"r²SCAN+rVV10": 3.84, "HSE06-D3(BJ)": 4.28, "rev-vdW-DF2": 3.79, "RPBE": 3.92, "ωB97M-V": 3.75}, "agreement": "The 4 methods with dispersion agree on the sign, and span 0.53 eV, or 14% of r²SCAN+rVV10's value. RPBE, without dispersion, has the same sign as r²SCAN+rVV10."}, {"quantity": "energy of the vacancy's healing", "definition": "[the surface without its Sc atom and 3 F] → [the surface without its Sc atom and 3 F, with its other metal atoms free to change sites]", "eV": {"r²SCAN+rVV10": -0.47, "HSE06-D3(BJ)": -0.46, "rev-vdW-DF2": -0.44, "ωB97M-V": -0.5}}, {"quantity": "energy of the whole removal from the bulk crystal", "definition": "[one Sc atom's share of the bulk crystal] + 2 Htfac → ScF(tfac)₂ + 2 HF", "eV": {"r²SCAN+rVV10": 2.56, "HSE06-D3(BJ)": 2.45, "rev-vdW-DF2": 2.27, "RPBE": 1.83, "ωB97M-V": 2.44}, "agreement": "The 4 methods with dispersion agree on the sign, and span 0.29 eV, or 11% of r²SCAN+rVV10's value. RPBE, without dispersion, has the same sign as r²SCAN+rVV10."}], "notes": ["In the search for the surface with 2 tfac on its Sc atom and 2 F fewer, the learned potential met a form 1.29 eV below the given one, in which a ligand was no longer bonded to the reacting atom, and which DFT didn't calculate. That form was passed over, so the state may be metastable.", "The energies of leaving and removal are to the vacancy at the atom's own site. Adding the energy of healing gives them once its neighbours have moved. The healed form includes a wider rearrangement of the slab."], "states": {"about": "All of these are r²SCAN+rVV10's, unless a key names another method. An atom's number is its place in the cell, and a bonded neighbour is any atom within about 1.3 times the sum of the covalent radii. A slab's gap and edges are those of the whole thin slab at its k-points, surface states and underside included, so they aren't the material's own. Where a molecule has no bound empty level, its LUMO is a state of its box. The dipole is the whole cell's, and is positive where its positive end is on top. Numbers differ from state to state. Positions are those of the reacting atom, its ligands and their bonded neighbours, or of the atoms around a vacancy, with the vacuum along +z.", "each": [{"state": "the starting surface", "formula": "Sc₃₀F₉₀", "bonded_neighbours_Å": {"Sc23": "F70 1.92, F97 1.98, F98 1.99, F99 1.99, F92 1.99"}, "bonds_that_tie_it_to_the_surface_Å": {"Sc23": [1.92, 1.98, 1.99, 1.99, 1.99]}, "bader_charges_e": {"Sc23": 2.27}, "gap_eV": {"r²SCAN+rVV10": 5.96, "HSE06-D3(BJ)": 7.66}, "band_edges_from_the_vacuum_eV": {"r²SCAN+rVV10": {"highest_filled": -10.08, "lowest_empty": -4.12}, "HSE06-D3(BJ)": {"highest_filled": -11.18, "lowest_empty": -3.52}}, "dipole_e_Å": 0.01, "positions_Å": "Sc23 8.91 1.27 15.91; F70 8.82 1.41 13.99; F92 10.78 0.63 16.08; F97 9.55 3.12 16.28; F98 7.06 1.87 16.30; F99 8.31 -0.61 16.11"}, {"state": "the surface with 1 tfac on its Sc atom and 1 F fewer", "formula": "Sc₃₀C₅H₄O₂F₉₂", "other_starts_relaxed_by_dft_lie_higher_by_eV": [0.0, 0.02, 0.22], "bonded_neighbours_Å": {"Sc23": "F70 2.00, F92 2.00, F97 2.03, F98 2.03, F99 2.05, O129 2.06"}, "bonds_that_tie_it_to_the_surface_Å": {"Sc23": [2.0, 2.0, 2.03, 2.03, 2.05]}, "ligands'_bonds_to_metal_atoms_Å": ["tfac: O120–Sc24 2.01, F124–Sc27 2.31, O129–Sc23 2.06"], "rise_from_its_starting_place_Å": 0.08, "bader_charges_e": {"Sc23": 2.27, "O120": -1.24, "O129": -1.25, "sum over the ligands": -0.65}, "gap_eV": {"r²SCAN+rVV10": 3.42, "HSE06-D3(BJ)": 4.28}, "dipole_e_Å": 0.92}, {"state": "the surface with 2 tfac on its Sc atom and 2 F fewer", "formula": "Sc₃₀C₁₀H₈O₄F₉₄", "other_starts_relaxed_by_dft_lie_higher_by_eV": [0.06, 0.09, 0.21, 0.29], "bonded_neighbours_Å": {"Sc23": "F70 2.01, F92 2.01, F97 2.01, F98 2.03, O128 2.05, O133 2.42"}, "bonds_that_tie_it_to_the_surface_Å": {"Sc23": [2.01, 2.01, 2.01, 2.03]}, "ligands'_bonds_to_metal_atoms_Å": ["tfac: O119–Sc24 2.03, F124–Sc21 2.34, O128–Sc23 2.05", "tfac: O133–Sc23 2.42, O133–Sc26 2.21, O142–Sc25 2.07"], "rise_from_its_starting_place_Å": 0.14, "bader_charges_e": {"Sc23": 2.27, "O119": -1.24, "O128": -1.26, "O133": -1.28, "O142": -1.26, "sum over the ligands": -1.4}, "gap_eV": {"r²SCAN+rVV10": 3.29, "HSE06-D3(BJ)": 4.13}, "band_edges_from_the_vacuum_eV": {"r²SCAN+rVV10": {"highest_filled": -6.82, "lowest_empty": -3.54}, "HSE06-D3(BJ)": {"highest_filled": -7.3, "lowest_empty": -3.17}}, "dipole_e_Å": 1.44, "positions_Å": "Sc21 11.48 -3.84 15.93; Sc23 8.84 1.21 16.04; Sc24 7.62 -2.58 16.17; Sc25 6.41 6.26 15.92; Sc26 4.89 2.68 16.07; F70 8.63 1.48 14.07; F92 10.74 0.59 15.84; F97 9.49 3.11 16.17; F98 8.03 -0.62 15.71; O119 8.31 -2.14 18.03; C120 9.36 -2.14 18.74; C121 9.95 -3.53 19.03; F122 10.37 -3.69 20.28; F123 9.12 -4.51 18.72; F124 11.09 -3.72 18.23; C125 10.03 -1.07 19.29; C126 9.81 0.30 18.98; C127 10.41 1.34 19.87; O128 9.11 0.68 18.01; H129 10.83 -1.29 19.98; H130 11.44 1.08 20.12; H131 10.37 2.32 19.39; H132 9.83 1.38 20.80; O133 6.84 2.20 16.98; C134 6.81 2.28 18.28; C135 6.40 0.99 19.02; F136 6.42 -0.07 18.21; F137 5.14 1.11 19.48; F138 7.17 0.72 20.08; C139 7.00 3.35 19.11; C140 7.03 4.76 18.81; C141 7.38 5.69 19.92; O142 6.75 5.23 17.69; H143 7.01 3.12 20.16; H144 7.13 5.29 20.90; H145 8.46 5.84 19.87; H146 6.90 6.65 19.77"}, {"state": "Htfac", "formula": "C₅H₅O₂F₃", "bonded_neighbours_Å": {"H1": "O11 1.02"}, "bader_charges_e": {"H1": 0.65, "O11": -1.19}}, {"state": "HF", "formula": "HF", "bonded_neighbours_Å": {"H1": "F2 0.92"}, "bader_charges_e": {"H1": 0.72, "F2": -0.72}}, {"state": "the surface without its Sc atom and 3 F", "formula": "Sc₂₉F₈₇", "other_starts_relaxed_by_dft_lie_higher_by_eV": [0.4, 0.5, 0.62, 0.79], "bonded_neighbours_Å": {"Sc13": "F39 1.91, F69 2.00, F68 2.00, F70 2.00, F61 2.01", "Sc25": "F100 1.99, F109 2.03, F77 2.04, F90 2.04, F99 2.08, F101 2.21", "Sc23": "F97 2.00, F108 2.01, F95 2.02, F71 2.03, F92 2.11, F96 2.16", "Sc24": "F74 1.98, F98 2.00, F94 2.00, F108 2.13, F97 2.13, F99 2.14", "Sc28": "F86 2.00, F105 2.01, F106 2.03, F89 2.04, F109 2.11, F100 2.14", "F95": "Sc23 2.02, Sc22 2.11", "F90": "Sc25 2.04, Sc29 2.09"}, "gap_eV": {"r²SCAN+rVV10": 5.6, "HSE06-D3(BJ)": 7.32}, "dipole_e_Å": 0.18, "positions_Å": "Sc13 8.92 1.25 11.89; Sc23 7.74 -3.77 15.88; Sc24 6.18 -6.68 15.83; Sc25 3.96 2.60 15.89; Sc28 1.01 4.07 15.81; F90 2.55 1.25 15.30; F95 9.05 -5.18 15.27"}, {"state": "ScF(tfac)₂", "formula": "ScC₁₀H₈O₄F₇", "bonded_neighbours_Å": {"Sc1": "F2 1.84, O17 2.08, O3 2.08, O12 2.08, O26 2.08"}, "bader_charges_e": {"Sc1": 2.15, "F2": -0.71, "O3": -1.23, "O12": -1.25, "O17": -1.23, "O26": -1.25}, "homo_lumo_gap_eV": {"r²SCAN+rVV10": 3.46, "HSE06-D3(BJ)": 4.29}, "positions_Å": "Sc1 10.93 9.90 8.59; F2 10.78 8.88 7.07; O3 9.08 10.27 9.47; C4 8.50 9.72 10.45; C5 7.10 10.29 10.71; F6 7.19 11.60 11.00; F7 6.47 9.69 11.74; F8 6.33 10.16 9.63; C9 8.98 8.71 11.27; C10 10.26 8.15 11.07; C11 10.74 7.04 11.95; O12 11.05 8.54 10.16; H13 8.36 8.34 12.07; H14 10.03 6.80 12.74; H15 11.70 7.33 12.39; H16 10.93 6.16 11.34; O17 12.91 10.40 9.00; C18 13.57 11.46 8.78; C19 15.04 11.35 9.22; F20 15.11 11.11 10.53; F21 15.64 10.35 8.57; F22 15.74 12.47 8.97; C23 13.11 12.64 8.23; C24 11.77 12.79 7.82; C25 11.31 14.07 7.20; O26 10.90 11.88 7.94; H27 13.80 13.47 8.11; H28 10.44 14.44 7.74; H29 10.99 13.87 6.18; H30 12.09 14.83 7.19"}, {"state": "ScF₃", "formula": "ScF₃", "bonded_neighbours_Å": {"Sc1": "F3 1.84, F4 1.84, F2 1.84"}, "bader_charges_e": {"Sc1": 2.16, "F4": -0.72}}, {"state": "the surface without its Sc atom and 3 F, with its other metal atoms free to change sites", "formula": "Sc₂₉F₈₇", "other_starts_relaxed_by_dft_lie_higher_by_eV": [0.77, 0.79, 0.99, 1.0, 1.0, 1.1, 1.26], "bonded_neighbours_Å": {"Sc29": "F69 1.92, F96 1.96, F97 2.02, F91 2.02, F95 2.12", "F95": "Sc22 2.11, Sc29 2.12", "F69": "Sc29 1.92, Sc13 2.10", "F97": "Sc29 2.02, Sc23 2.17", "F96": "Sc29 1.96, Sc25 2.12", "F91": "Sc29 2.02, Sc26 2.12", "Sc26": "F81 1.95, F103 2.03, F104 2.04, F98 2.08, F109 2.09, F91 2.12", "Sc21": "F63 1.96, F105 2.04, F93 2.07, F107 2.10, F108 2.10, F92 2.10"}, "gap_eV": {"r²SCAN+rVV10": 5.53, "HSE06-D3(BJ)": 7.13}, "dipole_e_Å": 1.14}]}, "notes_on_the_results": {"doubts": ["In the surface with 2 tfac on its Sc atom and 2 F fewer the ligands come within 2.7 Å of their periodic images, so its energy is that of a crowded layer.", "In the surface without its Sc atom and 3 F, 3 atoms that lay over 6 Å from the site have moved by over 0.9 Å, so its energy includes a wider rearrangement, and may depend on the cell.", "Against the bulk crystal the vacancy costs 1.28 eV in r²SCAN+rVV10 but 1.83 in HSE06-D3(BJ), so its form may be peculiar to the former."]}, "run_times": ["r²SCAN+rVV10 relaxation in our DFT code, with the learned potential PET-MAD choosing the steps, 24 runs (116 to 146 atoms): 44 to 397 s each on 16 vCPUs (AMD EPYC, AMD EPYC 9755, Intel Xeon).", "r²SCAN+rVV10 single point in our DFT code, with a search for lower electronic states, 24 runs (116 to 146 atoms): 87 to 799 s each on 16 vCPUs (AMD EPYC, AMD EPYC 9755, Intel Xeon).", "search for low forms with the learned potential PET-MAD and D3(BJ), 5 runs (116 to 146 atoms): 1,313 to 4,447 s each on 16 vCPUs (AMD EPYC, Intel Xeon).", "search for low forms with the learned potential PET-MAD and D3(BJ), 3 runs (116 to 120 atoms): 1,536 to 3,007 s each on 32 vCPUs (AMD EPYC).", "rev-vdW-DF2 single point in our DFT code, with a search for lower electronic states, 5 runs (116 to 146 atoms): 55 to 165 s each on 16 vCPUs (AMD EPYC, AMD EPYC 9755, Intel Xeon 6975P-C).", "RPBE single point in our DFT code, with a search for lower electronic states, 5 runs (116 to 146 atoms): 38 to 115 s each on 16 vCPUs (AMD EPYC, AMD EPYC 9755).", "HSE06-D3(BJ) single point in our DFT code, with a search for lower electronic states, 4 runs (116 to 146 atoms): 18 to 24 s each on one H100.", "ωB97M-V single point in our DFT code, with a search for lower electronic states (120 atoms): 54 s on one H200.", "HSE06-D3(BJ) single point in our DFT code, with a search for lower electronic states (133 atoms): 908 s on 16 vCPUs (Intel Xeon 6975P-C).", "a run of our DFT code that needed more memory, 2 runs (30 to 133 atoms): 200 to 1,367 s each on 16 vCPUs (Intel Xeon, Intel Xeon 6975P-C).", "ωB97M-V single point in our DFT code, with a search for lower electronic states, 4 runs (116 to 146 atoms): 52 to 61 s each on one H100.", "search for a molecule's low forms with the learned potential OrbMol-v2, 4 runs (2 to 30 atoms): 13 to 250 s each on 8 vCPUs (AMD EPYC).", "r²SCAN+rVV10 relaxation of a molecule in our DFT code, with the learned potential OrbMol-v2 choosing the steps, 4 runs (2 to 30 atoms): 12 to 83 s each on 16 vCPUs (AMD EPYC, Intel Xeon).", "r²SCAN+rVV10 single point of a molecule in our DFT code, with a search for lower electronic states, 2 runs (15 to 30 atoms): 43 to 170 s each on 16 vCPUs (AMD EPYC, AMD EPYC 9755).", "rev-vdW-DF2 single point of a molecule in our DFT code, with a search for lower electronic states, 2 runs (15 to 30 atoms): 20 to 106 s each on 16 vCPUs (AMD EPYC, AMD EPYC 9755).", "RPBE single point of a molecule in our DFT code, with a search for lower electronic states, 2 runs (15 to 30 atoms): 10 to 26 s each on 16 vCPUs (AMD EPYC).", "HSE06-D3(BJ) single point of a molecule in our DFT code, with a search for lower electronic states (15 atoms): 19 s on one H200.", "ωB97M-V single point of a molecule in our DFT code, with a search for lower electronic states (15 atoms): 22 s on one H200.", "r²SCAN+rVV10 single point of a molecule in our DFT code, with a search for lower electronic states, 2 runs (2 to 4 atoms): 32 to 37 s each on 8 vCPUs (AMD EPYC).", "rev-vdW-DF2 single point of a molecule in our DFT code, with a search for lower electronic states, 2 runs (2 to 4 atoms): 18 to 20 s each on 8 vCPUs (AMD EPYC).", "RPBE single point of a molecule in our DFT code, with a search for lower electronic states, 2 runs (2 to 4 atoms): 9 s each on 8 vCPUs (AMD EPYC).", "HSE06-D3(BJ) single point of a molecule in our DFT code, with a search for lower electronic states, 2 runs (2 to 4 atoms): 19 to 24 s each on 8 vCPUs (AMD EPYC).", "ωB97M-V single point of a molecule in our DFT code, with a search for lower electronic states, 2 runs (2 to 4 atoms): 60 to 66 s each on 8 vCPUs (AMD EPYC).", "HSE06-D3(BJ) single point of a molecule in our DFT code, with a search for lower electronic states (30 atoms): 101 s on 16 vCPUs (AMD EPYC).", "ωB97M-V single point of a molecule in our DFT code, with a search for lower electronic states (30 atoms): 615 s on 32 vCPUs (Intel Xeon).", "r²SCAN+rVV10 single point of the bulk crystal in our DFT code, with a search for lower electronic states (4 atoms): 5 s on 16 vCPUs (AMD EPYC).", "rev-vdW-DF2 single point of the bulk crystal in our DFT code, with a search for lower electronic states (4 atoms): 4 s on 16 vCPUs (AMD EPYC).", "RPBE single point of the bulk crystal in our DFT code, with a search for lower electronic states (4 atoms): 5 s on 16 vCPUs (AMD EPYC).", "HSE06-D3(BJ) single point of the bulk crystal in our DFT code, with a search for lower electronic states (4 atoms): 13 s on one H200.", "ωB97M-V single point of the bulk crystal in our DFT code, with a search for lower electronic states (4 atoms): 16 s on one H200."]}